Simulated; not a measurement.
{"formula": "LaP", "space_group": "Fm-3m", "property": "relaxed structure and ground state", "method": {"name": "r²SCAN", "program": "VASP 6.6.1", "in_general": "The crystal is relaxed with density functional theory in VASP, a plane-wave PAW code, using r²SCAN, a meta-GGA functional, with spin. DFT starts from a learned potential's guess (PET-MAD or PET-OMat) where that lies near the starting structure, and from the starting structure too where the guess goes far. A few collinear magnetic orders are tried wherever a moment survives, and the relaxation keeps the starting symmetry unless such an order lowers it. All this is at 0 K, for perfectly ordered crystals, without zero-point energy, spin–orbit coupling, a Hubbard U or long-range dispersion forces. VASP gives the energies, forces and stresses, and our own optimiser moves the atoms and the cell, with the stress corrected for the finite cutoff."}, "values": {"volume_Å3_per_atom": 27.99, "density_g_per_cm3": 5.04, "formation_energy_eV_per_atom": -1.822, "cohesive_energy_eV_per_atom": 5.49, "band_gap_eV": 0.11, "least_direct_gap_eV": 0.35, "magnetic_order": "none"}, "structure": {"cell": {"a": 6.072}, "sites": [["La", "4a", 0, 0, 0], ["P", "4b", 0.5, 0.5, 0.5]], "relaxed_in": "r²SCAN", "starting_structure": "a measured one from the Crystallography Open Database", "before_relaxation": {"space_group": "Fm-3m", "cell": {"a": 6.025}, "sites": [["La", "4a", 0, 0, 0], ["P", "4b", 0.5, 0.5, 0.5]]}}, "measured": ["Measured at an unlisted temperature: a = 6.025 Å (Meng and Ren, Journal of Solid State Chemistry 95, 346, 1991; COD 1538844). The relaxed volume is 2.4% larger."], "notes_on_the_results": {"notes": ["Relaxed LaP: space group Fm-3m, 2 atoms in the primitive cell, 27.99 Å³ per atom, 5.04 g/cm³", "Neighbours: La has 6 P at 3.04 Å [LaP₆ octahedron]. P has 6 La at 3.04 Å.", "Formation energy: −1.822 eV per atom, from double hcp La (space group P6_3/mmc) and black P (space group Cmce; measured enthalpies usually start from red P or else from white P, which lies higher).", "Magnetism: no moments survive from a start with parallel spins.", "Band gap (r²SCAN): 0.11 eV, indirect, from Γ to X. The least direct gap is 0.35 eV, at X."]}, "run_times": {"this_calculation": ["VASP, r²SCAN single point, 3 runs (2 atoms): from 22 s (7×7×7 k-mesh) to 43 s (1,024 k-points) on 4 vCPUs (AMD EPYC), summing to 99 s.", "The learned potential PET-OMat, finite-difference Hessian to precondition DFT's relaxation (2 atoms): 5 s on 4 vCPUs (AMD EPYC).", "VASP, r²SCAN relaxation (2 atoms, 6×6×6 k-mesh, 3 steps): 77 s on 4 vCPUs (AMD EPYC).", "VASP, r²SCAN single point with band energies (2 atoms, 7×7×7 k-mesh, bands at 94 k-points): 62 s on 4 vCPUs (AMD EPYC).", "Together these used 16 vCPU-minutes."]}}